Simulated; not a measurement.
{"formula": "La2Pd9Ag", "space_group": "P4/mmm", "property": "optical response and colour of a metal", "method": {"name": "r²SCAN", "program": "dft", "known_error": "In our tests on 21 metals, its reflectance near 633 nm missed the measured one by 4 percentage points in the median, but by 19 to 28 in copper, TiN and AuAl₂, and in an earlier test by 38 in VN."}, "notes": ["The spectrum is that of independent particles, without local fields or spin–orbit coupling. The free electrons' damping isn't calculated, but taken as 0.1 eV. The transitions between bands are smeared by 0.1 eV, and their lifetimes, which would smooth peaks and dips, are left out.", "A reflectance is a flat surface's at normal incidence, and the colour is that of its mirror reflection in daylight. They and ε are means over polarisations. The film is free-standing and has that mean ε, and the sunlight is AM1.5G. The sphere is far smaller than the wavelength, and a value for a range is a mean over photon energy.", "r²SCAN misplaces the f levels of La, so the transitions from or to them are unreliable.", "The lowest plasmon is taken as the first energy at which ε₁ rises through zero with an ε₂ under 2, or under 5 if that zero is sharp. The strongest peak of energy loss can lie far higher. Over 8 eV ε₁ often grazes zero, so the plasmon can be many eV wide, and another zero could have counted. Its energy hasn't been tested against measurement."], "values": {"unscreened_plasma_energy_of_free_electrons_eV": 3.47, "least_unscreened_plasma_energy_over_polarisations_eV": 3.01, "polarisation_of_plasmon_and_onset": "across c", "lowest_plasmon_eV": 9.45, "interband_onset_eV": null, "reflectance_percent": {"450 nm": 49, "550 nm": 46, "633 nm": 46, "650 nm": 46}, "permittivity_at_633_nm": {"ε1": 6.6, "ε2": 17}, "interband_ε2": {"0.5 eV": 29, "0.75 eV": 24, "1 eV": 19, "1.25 eV": 18, "1.5 eV": 20, "2 eV": 17, "3 eV": 15, "5 eV": 9.7}, "colour_CIELAB": {"L*": 74, "a*": 0, "b*": -3, "C*": 3}, "sunlight_absorbed_by_an_opaque_piece_percent": 50, "daylight_through_a_10_nm_film_percent": 26, "width_of_hyperbolic_range_eV": 0.0, "absorption_of_a_small_sphere_in_water_um2_per_um3": {"400 to 700 nm": 13, "700 to 1350 nm": 6.1}, "mean_interband_ε2_from_800_to_2500_nm": 21}, "structure": {"cell": {"a": 4.168, "c": 12.135}, "sites": [["La", "2g", 0, 0, 0.3223], ["Pd", "1c", 0.5, 0.5, 0], ["Pd", "2e", 0, 0.5, 0.5], ["Pd", "2h", 0.5, 0.5, 0.3288], ["Pd", "4i", 0, 0.5, 0.1543], ["Ag", "1a", 0, 0, 0]], "relaxed_in": "r²SCAN", "starting_structure": "a calculated one from the Alexandria database"}, "ground_state": {"method": "r²SCAN", "program": "dft", "energy_above_hull_meV_per_atom": 53, "magnetic_order": "none"}, "notes_on_the_results": {"notes": ["The free electrons' plasma energy is 3.47 eV (3.7 across c and 3.0 along c). The plasmon is given for light polarised across c, where the crystal conducts best. That polarisation's ε₁ first rises through zero at 0.99 eV, but with an ε₂ of 19 that is too damped to count as a plasmon. The lowest zero that is sharp, or has little loss, is the plasmon at 9.45 eV.", "For light polarised across c, the ε₂ of the transitions between bands is already over 1 at 0.3 eV, the lowest energy that is looked at, so no onset is given. A clear window, in which it stays under 1 just above the plasmon, is looked for only where the plasmon lies under 5 eV.", "At 633 nm, depending on the polarisation, it reflects 43% across c and 50% along c, a contrast of 7 points.", "The absorption of a small sphere of it in water has no strong, clear peak between 0.5 and 5 eV, but rises to 55 μm² per μm³ by 5 eV. The sphere's plasmon needs ε₁ near −3.5 and a small ε₂.", "From 0.61 eV to 0.98 eV, ε₁ is negative for one polarisation and positive for another, and that is the widest of several such stretches. But to count as hyperbolic it has to be larger in size than ε₂ in both, and no such range is 0.05 eV wide. Within that stretch it comes nearest at 0.73 eV, where ε is −12 + 23i across c and 4.8 + 36i along c."]}, "run_times": {"this_property": ["r²SCAN single point with independent-particle optics (12 atoms, 288 k-points, 235 bands, k·p interpolation between the k-points): 3.8 min on 4 vCPUs (Intel Xeon)."]}}